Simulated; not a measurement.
{"formula": "BaCaAu2Al2", "space_group": "P-3m1", "property": "Mössbauer parameters", "of": {"nucleus": "197Au"}, "method": {"name": "r²SCAN", "program": "dft", "known_error": "Those of linear gold(I) were 11 to 38% too small, and those of square-planar gold(III) up to 1.9 mm/s off, most of all where the measured one is near zero."}, "notes": ["Spin–orbit coupling is left out, which can move the gradients at and beside Au. In our tests it moved some heavy elements' by next to nothing, and Bi's in Bi₂Se₃ by over half.", "The line was fitted to shifts from −1.47 to +2.45 mm/s, so one outside that range may be further off."], "structure": {"cell": {"a": 4.593, "c": 8.298}, "sites": [["Ba", "1a", 0, 0, 0], ["Ca", "1b", 0, 0, 0.5], ["Au", "2d", "1/3", "2/3", 0.3035], ["Al", "2d", "1/3", "2/3", 0.6959]], "relaxed_in": "r²SCAN", "starting_structure": "a calculated one from the Alexandria database"}, "values": {"sites": {"Au": {"isomer_shift_mm_per_s": null, "quadrupole_splitting_mm_per_s": 2.36, "Vzz_1e21_V_per_m2": 22.3, "asymmetry": 0, "Vzz_axis": "along c"}}}, "ground_state": {"method": "r²SCAN", "program": "dft", "energy_above_hull_meV_per_atom": 87, "magnetic_order": "none"}, "notes_on_the_results": {"notes": ["The parameters are for atoms at rest. Velocities are for the γ ray of 77.3 keV. The splitting has the sign of eQVzz, for the ground level's tabulated quadrupole moment Q of +547 mb (Stone, IAEA, INDC(NDS)-0833, 2021).", "At Au the isomer shift comes out as +5.28 mm/s.", "By Löwdin's projections in the DFT code, Au's d orbitals hold 9.60 electrons, and dxy + dx²−y² − (dxz + dyz)/2 − dz² is −0.05, with z along the axis of Vzz. These counts move charge from anions to cations, so they compare only between sites with like neighbours, and to about 0.03 electron. A positive imbalance makes Vzz more positive, but uneven p orbitals, which aren't counted, often outweigh it.", "The isomer shift is against a source in Pt, from the density at the nucleus by a straight line that is fitted to the measured shifts of 12 sites. It misses those by nearly a fifth of their range, so the shift isn't given as a value."]}, "run_times": {"this_property": ["r²SCAN single point with electric field gradients (6 atoms, 3,087 k-points): 50 s on 4 vCPUs (Intel Xeon).", "r²SCAN single point with electric field gradients on a coarser k-mesh as a check (6 atoms, 1,536 k-points): 53 s on 4 vCPUs (Intel Xeon).", "r²SCAN single point (6 atoms, 726 k-points): 13 s on 4 vCPUs (AMD EPYC).", "Together these used 7.7 vCPU-minutes."]}}